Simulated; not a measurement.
{"formula": "HfS2", "space_group": "P-3m1", "property": "a dopant's or impurity's charge states, levels and formation energy", "of": {"defect": "interstitial Ag"}, "series": ["Guests between the atoms in HfS2 (P-3m1)", "Ag between the atoms in different crystals"], "results": {"r²SCAN+rVV10": {"method": {"name": "r²SCAN+rVV10 supercell at one k-point, searched from several starting structures in PBEsol, corrected for its size, and set against HSE06's band edges, with the energies of the states that are stable or nearly so from a larger supercell of 108 atoms at four k-points", "program": "VASP 6.6.1 for the supercells and the alignment of the band edges, and our DFT code for the host's permittivities, gap in HSE06 and competing phases, with our own scripts for the search, the relaxations and the size correction", "known_error": "As it's run here, against 10 measured levels of interstitials (all in Si or Ge), this method was 0.08 eV off on average, or 7% of the gap (18% at worst), where guessing mid-gap is 27% off. Any that it didn't find in the gap (2) count as at its edge. That passed our mark. As it's run here, against 33 measured levels of 4d and 5d metals on a site (21 in Si or Ge), this method was 0.18 eV off on average, or 14% of the gap (35% at worst), and mostly too high, where guessing mid-gap is 26% off. Any that it didn't find in the gap (5) count as at its edge. That passed our mark. The tests of the method as it's run here weren't blind: the calculation, and our rules for which values count, were refined after results on those cases had been seen, though nothing was fitted to them. Formation energies were checked only for 8 interstitial 3d metals in Si, and were 0.43 eV (16%) from measured ones on average, and mostly too low.", "formation_energies": "They are VASP's, all lowered by 0.02 eV, which is our DFT code's difference from it on single points at a charge of +1, each with its own elements. That is because VASP's PAW files here are lighter."}, "values": {"host_band_gap_in_HSE06_eV": 1.85, "stable_charges": [1, 0], "transition_levels": [{"charges": "+1/0", "rests_on": "a hydrogen-like model with r²SCAN's band mass", "above_valence_band_eV": 1.83, "below_conduction_band_eV": 0.02, "kind": "shallow donor"}], "formation_energy_with_fermi_level_at_valence_band_top_eV": {"+1": -0.87, "0": 0.96}, "formation_energy_with_fermi_level_in_mid_gap_eV": 0.05, "growth_for_these_energies": {"favours_the_defect": "most", "chemical_potentials_from_elements_at_0_K_eV": {"Ag": 0.0}, "in_equilibrium_with": ["elemental Ag"]}}, "bader_charges": {"method": "Bader's partition of r²SCAN+rVV10's density in our DFT code, on VASP's structures and spins, in units of e. They are usually much smaller than formal charges.", "by_the_cell's_charge": {"+1": {"guest": 0.52, "nearest_neighbours": [{"element": "Hf", "count": 2, "mean_charge": 2.24, "in_the_perfect_crystal": 2.25}, {"element": "S", "count": 6, "mean_charge": -1.12, "in_the_perfect_crystal": -1.12}]}}}, "second_code": {"method": "Our DFT code repeated the stable states in r²SCAN+rVV10 as single points on VASP's structures and spins, with its own PAW files and its own energies of the elements. It then searched each for a lower electronic state, with the spin free and the atoms held. The structures, the band edges, any change in a larger supercell and any hydrogen-like estimate are taken from the first calculation, so those aren't checked.", "formation_energy_from_the_elements_in_mid_gap": {"VASP_eV": 0.07, "dft_eV": 0.05}, "search_by_charge": {"+1": "It found no state more than 0.05 eV lower."}}}, "HSE06": {"method": {"name": "HSE06 supercell at one k-point, with the atoms relaxed from where r²SCAN+rVV10 left them after a search in PBEsol, and corrected for its size, with r²SCAN+rVV10's changes of energy in a larger supercell of 108 atoms at four k-points", "program": "Our DFT code, after the semilocal runs in VASP 6.6.1, with our own scripts for the search, the relaxations and the size correction", "known_error": "As it's run here, against 9 measured levels of interstitials (all in Si or Ge), this method was 0.13 eV off on average, or 12% of the gap (28% at worst), where guessing mid-gap is 26% off. Any that it didn't find in the gap (2) count as at its edge. That missed our pass mark, since it lacked over a fifth of the levels. It gave no value for 1 more. As it's run here, against 33 measured levels of 4d and 5d metals on a site (21 in Si or Ge), this method was 0.12 eV off on average, or 10% of the gap (32% at worst), and mostly too high, where guessing mid-gap is 26% off. Any that it didn't find in the gap (6) count as at its edge. That passed our mark. The tests of the method as it's run here weren't blind: the calculation, and our rules for which values count, were refined after results on those cases had been seen, though nothing was fitted to them."}, "values": {"host_band_gap_eV": 1.86, "stable_charges": [1, 0], "transition_levels": [{"charges": "+1/0", "rests_on": "a hydrogen-like model with r²SCAN's band mass", "above_valence_band_eV": 1.84, "below_conduction_band_eV": 0.02, "kind": "shallow donor"}]}}, "DD-RSH-CAM": {"method": {"name": "DD-RSH-CAM supercell at one k-point, with the atoms relaxed from where r²SCAN+rVV10 left them after a search in PBEsol, and corrected for its size, with r²SCAN+rVV10's changes of energy in a larger supercell of 108 atoms at four k-points", "program": "Our DFT code, after the semilocal runs in VASP 6.6.1, with our own scripts for the search, the relaxations and the size correction", "known_error": "As it's run here, against 9 measured levels of interstitials (all in Si or Ge), this method was 0.23 eV off on average, or 20% of the gap (54% at worst), and mostly too high, where guessing mid-gap is 26% off. Any that it didn't find in the gap (2) count as at its edge. That missed our pass mark, since it lacked over a fifth of the levels. It gave no value for 1 more. As it's run here, against 31 measured levels of 4d and 5d metals on a site (21 in Si or Ge), this method was 0.17 eV off on average, or 13% of the gap (32% at worst), and mostly too high, where guessing mid-gap is 25% off. Any that it didn't find in the gap (6) count as at its edge. That passed our mark. It gave no value for 2 more. The tests of the method as it's run here weren't blind: the calculation, and our rules for which values count, were refined after results on those cases had been seen, though nothing was fitted to them."}, "values": {"host_band_gap_eV": 2.07, "stable_charges": [1, 0], "transition_levels": [{"charges": "+1/0", "rests_on": "a hydrogen-like model with r²SCAN's band mass", "above_valence_band_eV": 2.04, "below_conduction_band_eV": 0.02, "kind": "shallow donor"}]}}}, "agreement": "The functionals r²SCAN+rVV10, HSE06 and DD-RSH-CAM agree that this defect can turn positive (a donor level), and that it is stable at a charge of +1 and 0. A level counts here however deep it is, and needn't dope the crystal. The one level that can be compared is (+1/0): r²SCAN+rVV10, HSE06 and DD-RSH-CAM make it shallow by the same hydrogen-like model, and differ by under 1% of the gap. These results aren't independent: the hybrids start from r²SCAN+rVV10's structures and spins, or from each other's, and try no other charge, and r²SCAN+rVV10 takes HSE06's band edges.", "formation_energy_from_the_elements_in_mid_gap": {"about": "The guest comes from its element at 0 K, and any atom that it replaces returns to its own, so no compound limits their chemical potentials. The Fermi level is in the middle of HSE06's gap, and each method has its own lowest charge there. The elements have r²SCAN's structures and magnetic orders in each method, but for weak moments and moves worth under 0.05 eV, and any change that r²SCAN found in a larger supercell is added in each. Unless it's noted otherwise, the r²SCAN and rev-vdW-DF2 values are VASP's, shifted by our DFT code's difference from it on single points in r²SCAN. The HSE06 value comes from the same code and supercells as its levels, with no dispersion forces. The rev-vdW-DF2 value comes from single points in VASP on r²SCAN's structures and spins, at each charge within 0.5 eV of the lowest in r²SCAN. HSE06's and rev-vdW-DF2's formation energies haven't been checked against measurements.", "r²SCAN+rVV10": {"program": "VASP, shifted towards our DFT code", "charge": 1, "energy_eV": 0.05}, "HSE06": {"program": "our DFT code", "charge": 1, "energy_eV": 0.08, "by_charge_with_fermi_level_at_valence_band_top_eV": {"+1": -0.85}}, "rev-vdW-DF2": {"program": "VASP, shifted towards our DFT code", "charge": 1, "energy_eV": 0.09}, "agreement": {"on_the_sign": "too near zero to tell", "spread_eV": 0.04}}, "explaining_quantities": {"about": "These are for the first supercell, and the charges that came out stable, except those whose energy is only an estimate. Each functional relaxes from the last one's structure, and stops once it's predicted to gain under 8 meV more (16 in r²SCAN, after its first step), so distances may be a few hundredths of an Å off its own minimum, or still the last one's. One k-point can split bonds that should be equal, by as much as 6% for a soft centre in a narrow gap, and so a splitting of that size doesn't show a real distortion. A guest's move off its site may be false too. Orbitals are Kohn–Sham ones at the supercell's one k-point, which misses the band edges, and count from that functional's own valence-band top with no correction for the cell's charge, so they aren't transition levels. The nearest atoms needn't all be bonded.", "host_band_edges_on_r²SCAN+rVV10's_structure_with_the_mean_potentials_aligned": {"r²SCAN+rVV10": {"valence_band_top_eV": 0.0, "conduction_band_bottom_eV": 1.35}, "HSE06": {"valence_band_top_eV": -0.3, "conduction_band_bottom_eV": 1.55}}, "host_static_permittivity_in_r²SCAN_principal_values": [5.4, 35.5, 35.5], "r²SCAN+rVV10": {"moments_and_shares": "within VASP's atomic spheres", "by_charge": {"+1": {"nearest_atoms_Å": {"S": [2.63, 2.63, 2.64, 2.64, 2.64, 2.65], "Hf": [3.13, 3.13]}, "largest_move_of_a_host_atom_Å": 0.19, "the_cell's_moment_μB": 0, "highest_filled_orbital": {"eV": -0.18, "percent_on_the_guest": 14}, "lowest_empty_orbital": {"eV": 1.52, "percent_on_the_guest": 1}}}}, "HSE06": {"moments_and_shares": "Hirshfeld's and Voronoi's, in our DFT code", "by_charge": {"+1": {"nearest_atoms_Å": {"S": [2.63, 2.64, 2.64, 2.64, 2.65, 2.65], "Hf": [3.14, 3.14]}, "largest_move_of_a_host_atom_Å": 0.2, "the_cell's_moment_μB": 0, "highest_filled_orbital": {"eV": -0.2, "percent_on_the_guest": 5}, "lowest_empty_orbital": {"eV": 2.07, "percent_on_the_guest": 1}}}}, "DD-RSH-CAM": {"moments_and_shares": "Hirshfeld's and Voronoi's, in our DFT code", "by_charge": {"+1": {"nearest_atoms_Å": {"S": [2.64, 2.64, 2.64, 2.65, 2.65, 2.65], "Hf": [3.15, 3.16]}, "largest_move_of_a_host_atom_Å": 0.22, "the_cell's_moment_μB": 0, "highest_filled_orbital": {"eV": -0.23, "percent_on_the_guest": 2}, "lowest_empty_orbital": {"eV": 2.28, "percent_on_the_guest": 1}}}}}, "structure": {"host": {"relaxed_in": "r²SCAN+rVV10", "relaxed_by": "our DFT code", "cell": {"a": 3.63, "c": 5.88}, "sites": [["Hf", "1a", 0, 0, 0], ["S", "2d", "1/3", "2/3", 0.2446]], "starting_structure": "a calculated one from the Materials Project"}, "defect_in_r²SCAN+rVV10": {"supercell_vectors_Å": [[10.891, 0.0, 0.0], [5.446, 9.432, 0.0], [0.0, 0.0, 11.76]], "the_16_nearest_atoms_from_the_guest_by_charge_Å": {"+1": [["S", -1.81, 1.05, 1.59], ["S", -1.81, -1.06, -1.59], ["S", 0.02, 2.1, -1.6], ["S", 1.84, 1.05, 1.59], ["S", 0.02, -2.11, 1.59], ["S", 1.84, -1.06, -1.59], ["Hf", 0.01, -0.01, 3.13], ["Hf", 0.02, 0.0, -3.13], ["S", -3.6, 2.08, -1.53], ["S", -3.6, -2.09, 1.53], ["S", 0.02, 4.17, 1.53], ["S", 3.63, 2.08, -1.53], ["S", 0.02, -4.18, -1.54], ["S", 3.63, -2.09, 1.53], ["Hf", -3.64, 0.0, -2.99], ["Hf", -3.64, -0.01, 2.99]]}}}, "notes": {"on all the methods": ["Charges from +3 to −1 were calculated, in a supercell of 54 atoms whose images lie 10.9 Å apart. There, at one mean-value k-point, away from Γ, VASP relaxed 37 defect structures with PBEsol, and then, with r²SCAN+rVV10, the best at each charge that the defect held. A relaxation stops, often at its first step in the second functional, once it is predicted to gain under 4 meV more in the first or 8 meV in the second (16 after its first step), and that gain is counted. One that runs out of steps may have up to 50 meV left. The size correction (after Kumagai and Oba) uses a static permittivity of 5 to 36 by axis. Of the structures in PBEsol, 24 began from random places, at a charge of +1. An earlier best structure at each such charge was also relaxed further in PBEsol, towards a tolerance of 0.2 meV. Where PBEsol left other forms near the best there, the lowest few were relaxed in r²SCAN+rVV10 too. That stage found no clearly lower state that is counted.", "Only its likeliest places and some random ones were calculated, so a lower one may have been missed.", "A guest that takes a host atom's site, and leaves that atom between the others, can count as this defect too, but the search often misses such forms. The values aren't compared with those of the two as separate defects, which may cost less.", "Only the nearest neighbours are listed, so longer bonds may be left out.", "Every value leaves out spin–orbit coupling, which in r²SCAN+rVV10 hardly changes the host's gap.", "The host was relaxed with its symmetry kept. On a coarser k-mesh that both codes took, VASP's gap with the supercell's PAW files differs from our DFT code's in HSE06 by −0.019 eV (−1.0%), and in DD-RSH-CAM by −0.070 eV (−3.4%). The conduction-band bottom is set by our DFT code's gap, so depths below it from VASP's cells would change by as much against VASP's own.", "DD-RSH-CAM's share of exact exchange comes from the electronic permittivity in r²SCAN, and wasn't made self-consistent. Fitted to the screening in the random-phase approximation on r²SCAN's bands, its inverse range is 1.31 Å⁻¹.", "The search can still miss a lower structure. In 91 settled defects of a random sample, twelve further random starting structures at each charge that they held lowered the least energy at some Fermi level by over 0.1 eV in 11, in r²SCAN's first supercell. The median of those falls was 0.4 eV (17% of the gap), and the largest 1.9 eV. Counting unstable charges too, 27 of 424 states fell by over 0.1 eV. This record's search had one more round than was tested there, and how often that still misses a structure wasn't measured.", "To scale any error here, 0.1 eV is 5.4% of this crystal's gap in HSE06. The tests and other runs of ours that the methods' notes cite mostly used earlier builds of the programs."], "on r²SCAN+rVV10": ["Aligned by the mean electrostatic potential, HSE06's valence-band top lies 0.30 eV below r²SCAN+rVV10's, and its conduction-band bottom 0.20 eV above r²SCAN+rVV10's, whose gap is 1.35 eV with the supercell's settings. Unless it is said below, a deep level stays put while those edges move, so its depth changes by that edge's shift.", "With r²SCAN+rVV10, VASP also relaxed the states that are stable or nearly so in a larger supercell, of 108 atoms whose images lie 13.9 Å apart, and corrected them likewise. That changed their energies by +0.07 eV at +1. In that cell they and the perfect crystal were last relaxed with four k-points in place of one, which by itself changed their energies by up to 0.01 eV. The results include those changes, while the structures are the first cell's. Any other charge takes the change of the nearest one that was repeated. Counting from the valence-band top, the first cell alone gave (+1/0) shallow, about 0.024 eV from the conduction-band bottom by a hydrogen-like model.", "The level (+1/0) is shallow: no deeper state of its electron was found by a search that began in PBEsol, and a hydrogen-like model with a calculated band mass of 0.63 free-electron masses binds it by roughly 0.024 eV.", "At a charge of +1, it has 6 S at 2.64 Å and 2 Hf at 3.13 Å.", "Where Ag has a partly filled d or f shell, its levels are less sure, since r²SCAN misplaces such a shell.", "With the Fermi level less than 0.87 eV above the valence-band top its energy is below zero, so it would form until it had pushed the Fermi level back.", "The chemical potentials rest on energies at 0 K in r²SCAN+rVV10, by our DFT code, of the elements, the host and any competing phases, each relaxed within its symmetry and searched for lower magnetic states in small cells. Those phases were picked from lists of known and predicted crystals by earlier calculations and learned potentials' estimates, so one may have been missed. Unmeasured cells that seem to be only the host with a little of the guest weren't counted."], "on HSE06": ["Our DFT code then relaxed the perfect cell and two of the defect's structures in HSE06, on the same lattice but without dispersion forces. The perfect cell's atoms moved by up to 0.01 Å, which gained 0.01 eV, and the defect's structures were given the same moves beforehand. The valence-band top and the gap of 1.86 eV are HSE06's by our DFT code for the crystal's own cell, whose atoms were relaxed likewise, but on a k-mesh and with its symmetry kept. That widened the gap by 0.01 eV.", "At each structure's end our DFT code searched for a lower electronic state, with the net spin free. The atoms were held in that search, so it can miss a state that is lower only once they have moved. For the states that count it found none more than 0.03 eV lower.", "With r²SCAN+rVV10, VASP also relaxed the states that are stable or nearly so in a larger supercell, of 108 atoms whose images lie 13.9 Å apart, and corrected them likewise. That changed their energies by +0.07 eV at +1. In that cell they and the perfect crystal were last relaxed with four k-points in place of one, which by itself changed their energies by up to 0.01 eV. HSE06 wasn't run in that cell, and its energies at those charges are given the same changes. Any other charge takes the change of the nearest one that was repeated.", "As the Fermi level rises through the gap, the defect's charge goes from +1 to 0. (+1/0) is shallow: no deeper state of its electron was found, and a hydrogen-like model with a calculated band mass of 0.63 free-electron masses binds it by roughly 0.024 eV. No negative state was found to be stable in the gap.", "Counting from the valence-band top, the study from r²SCAN+rVV10's energies, in HSE06's gap of 1.85 eV on r²SCAN's structure, has (+1/0) shallow, about 0.024 eV from the conduction-band bottom by a hydrogen-like model.", "At a charge of +1, it has 6 S at 2.64 Å and 2 Hf at 3.14 Å.", "In HSE06 some of the charge is in a band at a charge of 0, so that state is left out.", "The defect's own relaxation in HSE06 gained 0.02 eV at +1.", "Where Ag has a partly filled d or f shell, its levels are less sure, since its starting structures and spins come from semilocal functionals, and a hybrid too can misplace such a shell.", "These further numbers aren't settled. A state at a charge of 0 isn't counted, since some of the charge is in a band. If it is counted, then by HSE06's own states, at +1 and 0, (+1/0) lies 0.09 eV inside the conduction band. The energy of so spread an electron depends on the cell. At its one k-point, the perfect crystal's lowest empty level lies 0.24 eV above the conduction-band bottom, and the electron gains up to 0.11 eV by exchange with itself.", "A shallow level's depth isn't the hybrid's own, since the model takes the mass and permittivity that the study in r²SCAN used."], "on DD-RSH-CAM": ["Our DFT code then relaxed the perfect cell and two of the defect's structures in DD-RSH-CAM, on the same lattice but without dispersion forces. The perfect cell's atoms moved by up to 0.01 Å, which gained 0.02 eV, and the defect's structures were given the same moves beforehand. The valence-band top and the gap of 2.07 eV are DD-RSH-CAM's by our DFT code for the crystal's own cell, whose atoms were relaxed likewise, but on a k-mesh and with its symmetry kept. That hardly changed the gap. DD-RSH-CAM's share of exact exchange falls from 100% at short range to 13% at long range, which is the inverse of the crystal's electronic permittivity, and is half way between at 0.4 Å. Where a band edge is made of d levels whose shell isn't full, DD-RSH-CAM's gap can be far too wide: by 1 to 3 eV in the monoxides from MnO to NiO (Liu et al., 2020, J. Phys.: Condens. Matter 32, 015502). In our tests it is 0.7 eV too wide in TiO₂, whose shell is empty, and in LiCoO₂, whose cobalt has no moment, it is 6.5 eV where HSE06 gives 4.2.", "At each structure's end our DFT code searched for a lower electronic state, with the net spin free. The atoms were held in that search, so it can miss a state that is lower only once they have moved. For the states that count it found none more than 0.03 eV lower.", "With r²SCAN+rVV10, VASP also relaxed the states that are stable or nearly so in a larger supercell, of 108 atoms whose images lie 13.9 Å apart, and corrected them likewise. That changed their energies by +0.07 eV at +1. In that cell they and the perfect crystal were last relaxed with four k-points in place of one, which by itself changed their energies by up to 0.01 eV. DD-RSH-CAM wasn't run in that cell, and its energies at those charges are given the same changes. Any other charge takes the change of the nearest one that was repeated.", "As the Fermi level rises through the gap, the defect's charge goes from +1 to 0. (+1/0) is shallow: no deeper state of its electron was found, and a hydrogen-like model with a calculated band mass of 0.63 free-electron masses binds it by roughly 0.024 eV. No negative state was found to be stable in the gap.", "Counting from the valence-band top, the study from r²SCAN+rVV10's energies, in HSE06's gap of 1.9 eV, has (+1/0) shallow, about 0.024 eV from the conduction-band bottom by a hydrogen-like model.", "At a charge of +1, it has 6 S at 2.65 Å and 2 Hf at 3.16 Å.", "In DD-RSH-CAM some of the charge is in a band at a charge of 0, so that state is left out.", "The defect's own relaxation in DD-RSH-CAM gained 0.02 eV at +1.", "Where Ag has a partly filled d or f shell, its levels are less sure, since its starting structures and spins come from semilocal functionals, and a hybrid too can misplace such a shell.", "These further numbers aren't settled. A state at a charge of 0 isn't counted, since some of the charge is in a band. If it is counted, then by DD-RSH-CAM's own states, at +1 and 0, (+1/0) lies 0.02 eV below the conduction-band bottom. The energy of so spread an electron depends on the cell. At its one k-point, the perfect crystal's lowest empty level lies 0.25 eV above the conduction-band bottom, and the electron gains up to 0.23 eV by exchange with itself.", "A shallow level's depth isn't the hybrid's own, since the model takes the mass and permittivity that the study in r²SCAN used."]}, "run_times": ["HSE06 single point, with a search for lower states, in our DFT code (54 atoms): 465 s on 8 vCPUs (Intel Xeon).", "HSE06 relaxation, with a search for lower states, in our DFT code, 3 runs (54 to 55 atoms): 226 to 1,940 s each on 8 vCPUs (Intel Xeon).", "HSE06 band edges of the host in our DFT code, 2 runs (3 atoms): 10 to 19 s each on 16 vCPUs (AMD EPYC, Intel Xeon).", "HSE06 relaxation of the host's own cell in our DFT code (3 atoms): 13 s on 8 vCPUs (Intel Xeon).", "DD-RSH-CAM single point, with a search for lower states, in our DFT code (54 atoms): 1,431 s on 8 vCPUs (Intel Xeon).", "DD-RSH-CAM relaxation, with a search for lower states, in our DFT code, 3 runs (54 to 55 atoms): 456 to 2,553 s each on 8 vCPUs (AMD EPYC, Intel Xeon).", "DD-RSH-CAM band edges of the host in our DFT code, 2 runs (3 atoms): 7 to 24 s each on 16 vCPUs (AMD EPYC, Intel Xeon).", "DD-RSH-CAM relaxation of the host's own cell in our DFT code (3 atoms): 11 s on 8 vCPUs (AMD EPYC).", "HSE06 single point of a reference in our DFT code (1 atoms): 9 s on 8 vCPUs (AMD EPYC).", "r²SCAN+rVV10 single point, with a search for lower states, in our DFT code, 2 runs (54 to 55 atoms): 83 to 102 s each on 8 vCPUs (AMD EPYC, Intel Xeon).", "r²SCAN+rVV10 single point of a reference in our DFT code (1 atoms): 4 s on 8 vCPUs (AMD EPYC)."]}